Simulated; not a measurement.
{"formula": "La2MgCBi", "space_group": "P4/mmm", "property": "optical response and colour of a metal", "method": {"name": "r²SCAN+rVV10", "program": "dft", "known_error": "In our tests on 21 metals, its reflectance near 633 nm missed the measured one by 4 percentage points in the median, but by 19 to 28 in copper, TiN and AuAl₂, and in an earlier test by 38 in VN."}, "notes": ["The spectrum is that of independent particles, without local fields or spin–orbit coupling. The free electrons' damping isn't calculated, but taken as 0.1 eV. The transitions between bands are smeared by 0.1 eV, and their lifetimes, which would smooth peaks and dips, are left out.", "A reflectance is a flat surface's at normal incidence, and the colour is that of its mirror reflection in daylight. They and ε are means over polarisations. The film is free-standing and has that mean ε, and the sunlight is AM1.5G. The sphere is far smaller than the wavelength, and a value for a range is a mean over photon energy. The dip is the lowest clear local minimum from 390 to 750 nm, and its place is only rough.", "r²SCAN+rVV10 misplaces the f levels of La, so the transitions from or to them are unreliable.", "The lowest plasmon is taken as the first energy at which ε₁ rises through zero with an ε₂ under 2, or under 5 if that zero is sharp. The strongest peak of energy loss can lie far higher. Over 8 eV ε₁ often grazes zero, so the plasmon can be many eV wide, and another zero could have counted. Its energy hasn't been tested against measurement."], "values": {"unscreened_plasma_energy_of_free_electrons_eV": 3.4, "least_unscreened_plasma_energy_over_polarisations_eV": 3.07, "polarisation_of_plasmon_and_onset": "along c", "lowest_plasmon_eV": 10.77, "interband_onset_eV": null, "reflectance_percent": {"450 nm": 40, "550 nm": 40, "633 nm": 38, "650 nm": 37}, "permittivity_at_633_nm": {"ε1": 8.7, "ε2": 11}, "dip_in_reflectance": {"wavelength_nm": 740, "reflectance_percent": 35}, "interband_ε2": {"0.5 eV": 8.2, "0.75 eV": 8.5, "1 eV": 11, "1.25 eV": 15, "1.5 eV": 11, "2 eV": 11, "3 eV": 12, "5 eV": 9.1}, "colour_CIELAB": {"L*": 69, "a*": -2, "b*": 0, "C*": 2}, "sunlight_absorbed_by_an_opaque_piece_percent": 58, "daylight_through_a_10_nm_film_percent": 34, "width_of_hyperbolic_range_eV": 0.0, "absorption_of_a_small_sphere_in_water_um2_per_um3": {"400 to 700 nm": 12, "700 to 1350 nm": 7.6}, "mean_interband_ε2_from_800_to_2500_nm": 11}, "structure": {"cell": {"a": 5.324, "c": 4.443}, "sites": [["La", "2e", 0, 0.5, 0.5], ["Mg", "1a", 0, 0, 0], ["C", "1b", 0, 0, 0.5], ["Bi", "1c", 0.5, 0.5, 0]], "relaxed_in": "r²SCAN+rVV10", "starting_structure": "a calculated one from the Alexandria database"}, "ground_state": {"method": "r²SCAN+rVV10", "program": "dft", "energy_above_hull_meV_per_atom": 95, "magnetic_order": "none"}, "notes_on_the_results": {"notes": ["The free electrons' plasma energy is 3.40 eV (3.1 across c and 4.0 along c). The plasmon is given for light polarised along c, where the crystal conducts best. That polarisation's ε₁ first rises through zero at 0.99 eV, but with an ε₂ of 5.0 that is too damped to count as a plasmon. With such a loss a zero counts only if its width is under a fifth of its energy, and this one's width is 0.26 eV, which depends on the assumed damping. The lowest zero that is sharp, or has little loss, is the plasmon at 10.77 eV.", "Up to 8 eV, the mean ε₂ of the transitions between bands has local peaks of 15 at 1.2 eV and 16 at 3.4 eV. For light polarised along c, the ε₂ of the transitions between bands is already over 1 at 0.3 eV, the lowest energy that is looked at, so no onset is given. A clear window, in which it stays under 1 just above the plasmon, is looked for only where the plasmon lies under 5 eV.", "Between 0.5 and 5 eV, a small sphere of it in water absorbs with its most prominent peak at 0.92 eV, where its cross-section for each volume is 9.9 μm² per μm³ and ε is −3.3 + 4.4i for the polarisation that absorbs most. By 5 eV that cross-section has risen further, to 61. The sphere's plasmon needs ε₁ near −3.5 and a small ε₂.", "From 0.65 eV to 0.99 eV, ε₁ is negative for one polarisation and positive for another, and that is the widest of several such stretches. But to count as hyperbolic it has to be larger in size than ε₂ in both, and no such range is 0.05 eV wide. Within that stretch it comes nearest at 0.92 eV, where ε is 9.6 + 15i across c and −3.3 + 4.4i along c."]}, "run_times": {"this_property": ["r²SCAN+rVV10 single point with independent-particle optics (5 atoms, 448 k-points, 112-point k-mesh for the optics, 88 bands, k·p interpolation between the k-points): 46 s on 4 vCPUs (AMD EPYC)."]}}